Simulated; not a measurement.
{"step": "Al(CH3CH(CH2)CH3)2(CH3)* → Al(CH3CH(CH2)CH3)2* + CH3*", "abbreviations": {"CH3CH(CH2)CH3": "isobutyl, C4H9"}, "face": "γ-TiAl(110)", "about": "Part of a network of reactions for the thermal atomic layer deposition of TiAl on itself. The slab was cut from the crystal at rev-vdW-DF2's lattice (a = 2.808, c = 4.064 Å), and is 8.4 Å thick, with its lowest 57% of atoms held and Al outermost. Its indices are those of the usual four-atom cell, whose a is √2 times that one. In rev-vdW-DF2 it had the lowest surface energy, by only 1 to 3%, of 8 endings of 5 low-index faces that aren't polar, each in its smallest cell, at chemical potentials midway between those of the film's equilibria with its two neighbouring solids. In rev-vdW-DF2's tests of this slab with Cl, CO and an adatom, a finer k-mesh than the energies' moved an energy of adsorption by up to 0.02 eV (1.3%), a wider cell (where the site was the same) by 0.02 eV (1.4%), and more held layers by 0.09 eV (6.0%), where the percentages are of those energies' mean size. The film is taken to be this form of the crystal, though it may grow in another, or be amorphous. The clean slab has no moment in rev-vdW-DF2, but r²SCAN+rVV10 has a magnetic state that is 5 meV an atom lower, which isn't used.", "method": "Plane-wave PAW DFT in our DFT code. rev-vdW-DF2 made the structures and vibrations, from starts that learned potentials proposed, and r²SCAN+rVV10, optB88-vdW and RPBE are single points on those structures. optB88-vdW is close kin to rev-vdW-DF2, so their agreement shows little, and RPBE has no dispersion, so it binds large fragments too weakly. A star marks what is adsorbed. Each fragment is alone in its cell on a clean face, where a film that grows is crowded and rough. Energies are electronic, with no zero-point energy unless they say so. The slab is Al64Ti48, with its lowest 64 atoms held, in a cell of 1.83 nm² by 27.5 Å, with a dipole correction. Its k-mesh is 2×2 shifted for structures and 2×2 shifted for energies, which are extrapolated from a Gaussian smearing of 0.2 eV. Each energy had a search for lower electronic states. rev-vdW-DF2's also tested for a magnet, and the other methods have spin only where it found one. Wavenumbers are with the slab held still, so by the reduced mass the stretch of a bond to one of its atoms is too low, by up to about half where that atom is much the lighter. Reactants and products are each at their lowest found, and apart, from runs that aren't among those timed here. Free molecules and solids were relaxed in rev-vdW-DF2 too, in cells and meshes of their own, and each method has one cutoff for them and the slab. Atoms count as bonded within 1.22 times the sum of their covalent radii plus 0.1 Å, and hollows of different stacking aren't told apart.", "search": "The learned potential PET-MAD began 18 scans and 40 guesses with the bonds half made, and refined the lowest, which it also tried at 24 other places. Another learned potential climbed from 32 copies of the lowest tops. DFT tried 3 of the lowest paths, and a lower one may exist. Moves between sites and conformers are taken to be faster than the step. One calculator jumped between all these structures, which is the likely cause of any warning on its trajectory's energy.", "known_errors": ["Against 15 barriers of small molecules on Ru, Rh, Ir and NiAl, derived from measurements (three are those of functionals that match molecular beams, one of them RPBE), the mean absolute error was 0.41 eV (46% of the mean size) in rev-vdW-DF2, 0.50 (55%) in r²SCAN+rVV10, 0.35 (39%) in optB88-vdW and 0.16 (18%) in RPBE. On average rev-vdW-DF2 put the 7 from the gas 0.56 eV (77%) too low, the 5 splittings on the surface 0.29 eV (31%) too low and the 3 recombinations 0.28 eV (22%) too high. In rev-vdW-DF2, 29 differences between them of over 0.2 eV (0.87 on average) were 58% off, and 86% had the right sign. So rev-vdW-DF2 missed our pass mark (0.2 eV and 25%, with differences under 50% off and 85% right in sign). RPBE met it. Trends between faces are barely tested. No measured case had a halogen, a precursor or a large ligand, or was on Mo or a silicide.", "In all 26 whole reactions that were checked against tabulated enthalpies (of metal halides, carbonyls and RuO₄), all four methods put the way from the gaseous precursor to the film too far uphill, by a mean 1.6 to 1.9 eV a molecule (47% to 57% of the mean size). Their spread doesn't show this error, and how it's shared among the steps is unknown.", "A random 162 steps were searched again on PET-MAD alone, about three times as hard and from another seed. In rev-vdW-DF2 its top was over 0.1 eV lower (about 14% of a typical barrier) in 24, and that much higher in 11. Only 10 of the lower ones were converged saddles that lead to the products, and those were at most 0.5 eV lower.", "As a test of the program alone, VASP made r²SCAN+rVV10 single points on the same structures for 1099 steps of smaller fragments without spin. Its barriers differed from our DFT code's by a mean 0.004 eV (0.6% of their mean size), and by at most 0.03."], "outcome": "The top is a saddle that was converged on DFT's forces, with a negative curvature along its mode. DFT relaxations from its two sides gave the structures before and after it. Those could stop at 0.05 eV/Å, so either may be a shelf and no true minimum.", "top_above_the_reactants_eV": {"rev-vdW-DF2": 0.02, "r²SCAN+rVV10": 0.01, "optB88-vdW": 0.02, "RPBE": 0.01, "range": "0.01 eV, of values near zero (0.01 eV without RPBE)"}, "top_above_the_free_molecule_eV": {"rev-vdW-DF2": -1.19, "r²SCAN+rVV10": -1.37, "optB88-vdW": -1.21, "RPBE": 0.27, "range": "1.64 eV, 162% of their mean size (0.18 eV without RPBE)", "signs": "differ, but only by RPBE's"}, "reaction_energy_eV": {"rev-vdW-DF2": -0.12, "r²SCAN+rVV10": -0.04, "optB88-vdW": -0.14, "RPBE": -0.32, "range": "0.28 eV, 181% of their mean size (0.10 eV without RPBE)", "signs": "agree"}, "rates": {"about": "By transition-state theory, at kT/h over the highest in free energy of the top and the two sides, with no tunnelling, diffusion or count of equivalent paths. Where two fragments meet, a constant is per site, and is to be multiplied by both coverages. The adsorbate's atoms vibrate harmonically on a rigid slab, with imaginary modes and those under 50 cm⁻¹ raised to that, which understates the entropy of what is loosely bound.", "°C": [200, 300, 400], "forward": {"rev-vdW-DF2_zero_point_change_to_the_top_eV": -0.01, "rev-vdW-DF2_prefactor_over_the_top_at_300_°C_per_s": "4.4e+12", "log10_rate_constant_per_s": {"rev-vdW-DF2": [12.5, 12.6, 12.6], "r²SCAN+rVV10": [12.6, 12.6, 12.6], "optB88-vdW": [12.5, 12.5, 12.6], "RPBE": [12.6, 12.6, 12.7], "range": [0.1, 0.1, 0.1], "range_without_RPBE": [0.1, 0.1, 0.0]}}, "backward": {"rev-vdW-DF2_zero_point_change_to_the_top_eV": 0.02, "rev-vdW-DF2_prefactor_over_the_top_at_300_°C_per_s": "1.9e+11", "log10_rate_constant_per_s": {"rev-vdW-DF2": [9.7, 9.9, 10.1], "r²SCAN+rVV10": [10.5, 10.7, 10.7], "optB88-vdW": [9.4, 9.7, 9.9], "RPBE": [7.6, 8.2, 8.7], "range": [2.9, 2.5, 2.0], "range_without_RPBE": [1.1, 1.0, 0.8]}}, "from_the_gas": {"about": "Of an ideal gas that is trapped at every collision, and then either leaves or takes this step, on 15 sites a nm².", "collisions_per_site_and_s_at_10_Pa": [6500.0, 5900.0, 5400.0], "log10_chance_per_collision": {"rev-vdW-DF2": [0.0, 0.0, 0.0], "r²SCAN+rVV10": [0.0, 0.0, 0.0], "optB88-vdW": [0.0, 0.0, 0.0], "RPBE": [-10.6, -9.9, -9.5], "range": [10.6, 9.9, 9.5], "range_without_RPBE": [0.0, 0.0, 0.0]}}}, "in_rev-vdW-DF2": {"apart": {"Al(CH3CH(CH2)CH3)2(CH3)*": "Al to 2 Al and 1 Ti; C to 1 Al (×2)", "Al(CH3CH(CH2)CH3)2*": "Al to 3 Al and 1 Ti; C to 1 Al", "CH3*": "C to 1 Al"}, "along_the_path": {"before": {"eV_against_the_top_on_the_structures_mesh": -0.02, "parting_Al1–C28_Å": 2.2, "bonded": "Al to 2 Al and 1 Ti; C to 1 Al (×2)"}, "top": {"eV_against_the_top_on_the_structures_mesh": 0.0, "parting_Al1–C28_Å": 2.33, "bonded": "Al to 4 Al and 1 Ti; C to 1 Al (×2)"}, "after": {"eV_against_the_top_on_the_structures_mesh": -0.08, "parting_Al1–C28_Å": 3.34, "bonded": "Al to 3 Al and 1 Ti; C to 1 Al (×2)"}}, "at_the_top": {"bonds_to_the_slab_Å": {"Al1–Al(s)": [2.7, 2.7, 3.16, 3.17], "Al1–Ti(s)": [2.89], "C2–Al(s)": [2.35], "C28–Al(s)": [2.13]}, "own_bonds_Å": {"Al1–C2": 2.16, "C2–C5": 1.55, "C5–C7": 1.53, "C5–C11": 1.53, "Al1–C15": 2.02, "C15–C18": 1.53, "C18–C20": 1.53, "C18–C24": 1.53, "Al1–C28": 2.33}, "bader_charge_e": -0.95, "bader_charges_e": {"Al1": 1.51, "C2": -0.8, "C5": 0.07, "C7": 0.01, "C11": 0.02, "C15": -0.63, "C18": 0.07, "C20": 0.02, "C24": 0.01, "C28": -0.88}, "work_function_eV": {"clean": 4.27, "with_it": 4.07}, "d_band_centre_of_the_bonded_atoms_when_clean_eV": 1.13, "largest_move_of_a_slab_atom_Å": 0.23, "wavenumbers_cm-1": "72i 44 49 56 59 85 87 96 104 121 160 175 182 198 217 238 242 257 265 279 312 344 376 386 396 408 413 484 510 527 598 636 644 805 808 890 903 927 931 936 941 993 1008 1048 1062 1143 1145 1153 1158 1177 1184 1188 1283 1296 1311 1314 1342 1348 1360 1369 1377 1385 1389 1394 1424 1431 1433 1435 1443 1447 1450 1455 2762 2824 2842 2850 2886 2903 2907 2912 2917 2919 2935 2957 2964 2973 2980 2981 2985 2989 2995 3011 3027", "structure_Å": "Al1 0.00 0.00 1.61; C2 -1.80 -0.81 2.49; H3 -2.42 -1.64 2.08; H4 -1.17 -1.39 3.19; C5 -2.75 0.11 3.30; H6 -2.90 1.06 2.75; C7 -4.13 -0.53 3.48; H8 -4.82 0.14 4.03; H9 -4.60 -0.77 2.51; H10 -4.05 -1.47 4.05; C11 -2.16 0.43 4.68; H12 -2.09 -0.49 5.28; H13 -2.80 1.14 5.23; H14 -1.15 0.87 4.62; C15 1.46 -0.44 2.93; H16 2.26 0.31 2.74; H17 1.07 -0.19 3.93; C18 2.12 -1.83 2.98; H19 2.42 -2.09 1.94; C20 3.40 -1.82 3.82; H21 4.12 -1.07 3.44; H22 3.89 -2.80 3.80; H23 3.18 -1.56 4.87; C24 1.16 -2.91 3.47; H25 0.28 -3.03 2.81; H26 0.78 -2.67 4.48; H27 1.66 -3.89 3.53; C28 0.03 2.21 2.33; H29 -0.12 3.30 2.24; H30 0.88 2.08 3.02; H31 -0.90 1.90 2.84; Ti(s) 0.28 -0.20 -1.26; Al(s) 2.63 0.62 -0.03; Al(s) 0.35 2.29 0.23; Al(s) -2.04 -1.00 0.16; Al(s) 0.23 -2.69 -0.04"}}, "notes": ["Whatever has over nine atoms other than H is in a wider cell than the rest. Each energy is taken against its own cell's clean slab.", "In RPBE the reactant lies above the free molecule at this structure, so that method's rates here mean little.", "No barrier was sought between the gas and its adsorbed state."], "run_times": ["a search for a fragment's poses with the learned potential PET-MAD (143 atoms): 1,677 s on 16 vCPUs (AMD EPYC).", "a search for a step's saddles with the learned potential PET-MAD (143 atoms): 1,558 s on 16 vCPUs (AMD EPYC).", "rev-vdW-DF2 search for a saddle and its ends in our DFT code, with the learned potential PET-MAD choosing the steps, 2 runs (143 atoms): 928 to 3,593 s each on 16 vCPUs (Intel Xeon).", "rev-vdW-DF2 relaxation of a slab in our DFT code (112 atoms): 58 s on 16 vCPUs (AMD EPYC).", "rev-vdW-DF2 single point on a slab in our DFT code, with a search for lower electronic states, 3 runs (112 to 143 atoms): 32 to 556 s each on 16 vCPUs (AMD EPYC).", "r²SCAN+rVV10 single point on a slab in our DFT code, with a search for lower electronic states, 2 runs (112 to 143 atoms): 96 to 138 s each on 16 vCPUs (AMD EPYC).", "optB88-vdW single point on a slab in our DFT code, with a search for lower electronic states, 2 runs (112 to 143 atoms): 53 to 136 s each on 16 vCPUs (AMD EPYC, Intel Xeon).", "RPBE single point on a slab in our DFT code, with a search for lower electronic states, 2 runs (112 to 143 atoms): 35 to 48 s each on 16 vCPUs (AMD EPYC).", "searches for saddles and their ends with a learned potential, and not DFT (143 atoms): 32 s on one shared H100.", "rev-vdW-DF2 force constants of an adsorbate by finite differences in our DFT code, 6 runs (143 atoms): 735 to 2,480 s each on 16 vCPUs (AMD EPYC, Intel Xeon)."]}